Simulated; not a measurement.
{"formula": "BaMg5Ga3", "space_group": "Cmcm", "property": "optical response and colour of a metal", "method": {"name": "r²SCAN", "program": "dft", "known_error": "In our tests on 21 metals, its reflectance near 633 nm missed the measured one by 4 percentage points in the median, but by 19 to 28 in copper, TiN and AuAl₂, and in an earlier test by 38 in VN."}, "notes": ["The spectrum is that of independent particles, without local fields or spin–orbit coupling. The free electrons' damping isn't calculated, but taken as 0.1 eV. The transitions between bands are smeared by 0.1 eV, and their lifetimes, which would smooth peaks and dips, are left out.", "A reflectance is a flat surface's at normal incidence, and the colour is that of its mirror reflection in daylight. They and ε are means over polarisations. The film is free-standing and has that mean ε, and the sunlight is AM1.5G. The sphere is far smaller than the wavelength, and a value for a range is a mean over photon energy.", "The lowest plasmon is taken as the first energy at which ε₁ rises through zero with an ε₂ under 2, or under 5 if that zero is sharp. The strongest peak of energy loss can lie far higher. Over 8 eV ε₁ often grazes zero, so the plasmon can be many eV wide, and another zero could have counted. Its energy hasn't been tested against measurement."], "structure": {"cell": {"a": 4.437, "b": 14.345, "c": 13.779}, "sites": [["Ba", "4c", 0, 0.1622, 0.25], ["Mg", "4a", 0, 0, 0], ["Mg", "8f", 0, 0.1954, 0.5609], ["Mg", "8f", 0, 0.4417, 0.1447], ["Ga", "4c", 0, 0.8785, 0.25], ["Ga", "8f", 0, 0.3857, 0.5513]], "relaxed_in": "r²SCAN", "starting_structure": "a calculated one from the Alexandria database"}, "values": {"unscreened_plasma_energy_of_free_electrons_eV": 3.34, "least_unscreened_plasma_energy_over_polarisations_eV": 2.69, "polarisation_of_plasmon_and_onset": "along a", "lowest_plasmon_eV": 11.02, "interband_onset_eV": null, "reflectance_percent": {"450 nm": 64, "550 nm": 60, "633 nm": 62, "650 nm": 62}, "permittivity_at_633_nm": {"ε1": -6.9, "ε2": 23}, "interband_ε2": {"0.5 eV": 81, "0.75 eV": 50, "1 eV": 38, "1.25 eV": 24, "1.5 eV": 24, "2 eV": 22, "3 eV": 11, "5 eV": 3.0}, "plasmonic_quality_−ε1/ε2_at_633_nm": 0.3, "colour_CIELAB": {"L*": 82, "a*": 2, "b*": -2, "C*": 3}, "sunlight_absorbed_by_an_opaque_piece_percent": 36, "daylight_through_a_10_nm_film_percent": 21, "width_of_hyperbolic_range_eV": 0.0, "absorption_of_a_small_sphere_in_water_um2_per_um3": {"400 to 700 nm": 15, "700 to 1350 nm": 5.3}, "mean_interband_ε2_from_800_to_2500_nm": 39}, "ground_state": {"method": "r²SCAN", "program": "dft", "energy_above_hull_meV_per_atom": 24, "magnetic_order": "none"}, "notes_on_the_results": {"notes": ["The free electrons' plasma energy is 3.34 eV (4.3 along a, 2.7 along b and 2.7 along c). The plasmon is given for light polarised along a, where the crystal conducts best. That polarisation's ε₁ first rises through zero at 1.41 eV, but with an ε₂ of 19 that is too damped to count as a plasmon. The lowest zero that is sharp, or has little loss, is the plasmon at 11.02 eV.", "For light polarised along a, the ε₂ of the transitions between bands is already over 1 at 0.3 eV, the lowest energy that is looked at, so no onset is given. A clear window, in which it stays under 1 just above the plasmon, is looked for only where the plasmon lies under 5 eV.", "The absorption of a small sphere of it in water has no strong, clear peak between 0.5 and 5 eV, but rises to 157 μm² per μm³ by 5 eV. The sphere's plasmon needs ε₁ near −3.5 and a small ε₂.", "From 1.42 eV to 1.70 eV, ε₁ is negative for one polarisation and positive for another, and that is the widest of several such stretches. But to count as hyperbolic it has to be larger in size than ε₂ in both, and no such range is 0.05 eV wide. Within that stretch it comes nearest at 1.52 eV, where ε is 3.6 + 23i along a, −7.3 + 23i along b and −1.6 + 27i along c."]}, "run_times": {"this_property": ["r²SCAN single point with independent-particle optics (18 atoms, 180 k-points, 90-point k-mesh for the optics, 233 bands, k·p interpolation between the k-points): 2.0 min on 4 vCPUs (AMD EPYC 9R45)."]}}